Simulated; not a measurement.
{"formula": "Ni31Si12", "space_group": "P321", "property": "the elastic constants, and the bulk, shear and Young's moduli", "method": {"name": "small strains, starting from the crystal as relaxed in optB88-vdW", "program": "VASP 6.6.1", "run_in": "optB88-vdW", "as_run": ["VASP strained the relaxed crystal, in optB88-vdW."], "in_general": "The cell is strained slightly along each independent direction, its atoms are relaxed, and the elastic constants are read from the stresses, in the ground state's own method and magnetic order. The moduli are Hill's means for a dense polycrystal at 0 K. They say how a perfect crystal gives at first, and nothing of when it yields or breaks. Our DFT code, VASP or ABINIT gives the forces and stresses, and our own scripts fit the constants to them. Outside our DFT code they also relax the atoms, and they correct VASP's stress for its cutoff."}, "notes": ["VASP strained the relaxed crystal, in optB88-vdW."], "values": {"bulk_modulus_in_GPa": null, "shear_modulus_in_GPa": null, "Young's_modulus_in_GPa": null}, "structure": {"cell": {"a": 6.676, "c": 12.314}, "sites": [["Ni", "1a", 0, 0, 0], ["Ni", "2c", 0, 0, 0.4034], ["Ni", "2d", "1/3", "2/3", 0.0674], ["Ni", "2d", "1/3", "2/3", 0.5736], ["Ni", "6g", 0.0343, 0.3573, 0.195], ["Ni", "6g", 0.0376, 0.7027, 0.6978], ["Ni", "6g", 0.0637, 0.6924, 0.9039], ["Ni", "6g", 0.0805, 0.4131, 0.4049], ["Si", "2c", 0, 0, 0.2085], ["Si", "2d", "1/3", "2/3", 0.2736], ["Si", "2d", "1/3", "2/3", 0.7747], ["Si", "3e", 0.3518, 0, 0], ["Si", "3f", 0.6807, 0, 0.5]], "relaxed_in": "optB88-vdW", "starting_structure": "a measured one from the Crystallography Open Database"}, "notes_on_the_results": {"notes": ["Stiffness: no result. A strained cell's calculation didn't finish."]}, "run_times": {"this_calculation": ["The learned potential PET-OMat, finite-difference Hessian to precondition DFT's relaxation (43 atoms): 40 s on 4 vCPUs (AMD EPYC).", "VASP, optB88-vdW relaxation in a fixed cell for the elastic constants, unfinished (43 atoms, 405 k-points): 16 h on 32 vCPUs (AMD EPYC).", "Together these used 500 vCPU-hours."]}}